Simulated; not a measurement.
{"formula": "La3Mg4Ge4", "space_group": "Immm", "property": "electric field gradients and quadrupole couplings", "method": {"name": "r²SCAN", "program": "dft", "known_error": "In our tests on 74 crystals, none a known magnet or with a U, 83 quadrupole couplings lay typically 10% from the measured ones, but small ones can be far off, and in four salts with nearly degenerate d orbitals Fe's Mössbauer splittings were mostly 1.6 to 3 times too large."}, "notes": ["The gradients are for atoms at rest. Vzz is the tensor's principal value of largest size. A coupling is the size of eQVzz/h, for the isotope's tabulated quadrupole moment Q (Stone, IAEA, INDC(NDS)-0833, 2021). A site's number counts its element's sites in the structure's order.", "The gradients are those of the magnetic state, whose order, uneven filling of the orbitals or slight distortion can give a site a gradient or an asymmetry that the structure's symmetry forbids. Where it makes a site's atoms differ, the largest is given. An NQR line leaves out the hyperfine field of that order, which would split it."], "caution": "Some of these results are doubtful; see the notes after them.", "structure": {"cell": {"a": 4.301, "b": 8.298, "c": 14.761}, "sites": [["La", "2a", 0, 0, 0], ["La", "4j", 0.5, 0, 0.3955], ["Mg", "8l", 0, 0.3125, 0.324], ["Ge", "4h", 0, 0.2254, 0.5], ["Ge", "4i", 0, 0, 0.2318]], "relaxed_in": "r²SCAN", "starting_structure": "a calculated one from the Alexandria database"}, "values": {"sites": {"La1": {"Vzz_1e21_V_per_m2": 10.3, "asymmetry": 0.38, "Vzz_axis": "along c (towards a neighbouring Ge)", "isotope": "139La", "quadrupole_coupling_size_MHz": 51.1, "highest_NQR_line_MHz": 10.8}, "La2": {"Vzz_1e21_V_per_m2": -13.3, "asymmetry": 0.93, "Vzz_axis": "along a", "isotope": "139La", "quadrupole_coupling_size_MHz": 66.4, "highest_NQR_line_MHz": 12.9}, "Mg": {"Vzz_1e21_V_per_m2": -0.8, "asymmetry": 0.18, "isotope": "25Mg", "quadrupole_coupling_size_MHz": 3.83, "highest_NQR_line_MHz": 1.14}, "Ge1": {"Vzz_1e21_V_per_m2": 3.48, "asymmetry": 0.32, "isotope": "73Ge", "quadrupole_coupling_size_MHz": 16.5, "highest_NQR_line_MHz": 2.73}, "Ge2": {"Vzz_1e21_V_per_m2": 9.3, "asymmetry": 0.44, "isotope": "73Ge", "quadrupole_coupling_size_MHz": 44.1, "highest_NQR_line_MHz": 7.23}}}, "ground_state": {"method": "r²SCAN", "program": "dft", "energy_above_hull_meV_per_atom": 34, "magnetic_order": "ferromagnetic", "kind_of_order_is_decided_in_this_method": false}, "notes_on_the_results": {"notes": ["At Mg, Ge1 and Ge2, a coarser mesh of k-points may change the gradient by up to a quarter, or by 0.04 × 10²¹ V/m² where it is small.", "Where the asymmetry is near 1, Vzz's sign and axis say little.", "The remaining notes are on the crystal's structure and ground state.", "The magnetic order is undecided, since a rougher run with opposed spins, which are slight within the atomic spheres, ended near or below parallel spins and wasn't followed up. DFT often gives a metal weak moments that the real one lacks, so this one's may not be real."]}, "run_times": {"this_property": ["r²SCAN single point with electric field gradients, 2 runs (11 atoms, spin-polarised): 40 s (384 k-points) and 72 s (960 k-points) on 16 vCPUs (AMD EPYC)."]}}